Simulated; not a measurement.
{"formula": "C7H17EuO11", "space_group": "P-1", "property": "vacancy", "of": {"defect": "C vacancy", "site": ["C", "2i", 0.2757, 0.6134, 0.1961], "charge": 0}, "method": {"name": "r²SCAN+rVV10 supercell, relaxed in a fixed cell", "program": "dft", "known_error": "In 25 pure metals the vacancy's energy was 0.3 eV from the measured one on average and up to 1.1 eV off, and five vacancies other than O's in compounds with a gap were 0.2 to 1.1 eV too low; no alloy or metallic compound was checked, and of magnetic compounds only two oxides, whose O vacancies were 0.3 and 0.9 eV too high."}, "notes": ["It is in a ferromagnetic supercell of 144 atoms that repeats every 9.4 Å.", "Without a U, a semilocal functional misjudges the 4f shell of Eu. So a vacancy that changes the number of 4f electrons may be 1 eV or more off, and in an oxide one that adds to them is probably too cheap.", "Only the neutral defect was calculated, though in a crystal with a gap a charged one may cost less.", "An element's sites are numbered in the order in which the structure lists them.", "The remaining notes are on the crystal's structure and ground state.", "r²SCAN puts Eu's filled 4f levels too high, which narrows the gap of a compound of divalent Eu or closes it, and its volume can be 5% too small. It also binds trivalent Eu too weakly, by about 0.6 eV for each Eu atom beyond its usual error, in our test against measurement.", "Beside the open 4f shell of trivalent Ce, Eu or Yb, the gap in r²SCAN+rVV10 usually opens at the 4f levels, and was 4 to 8 times too narrow in our tests on five oxides.", "r²SCAN+rVV10 can choose the wrong magnetic order, or give one to a crystal that really has none."], "caution": "Some of these results are doubtful; see the notes after them.", "values": {"formation_energy_with_its_atom_put_in_its_element_eV": 0.62, "the_same_with_no_atom_moved_eV": 8.14, "element_as": "graphite (space group P6_3/mmc)", "change_of_net_moment_muB": 0.0}, "structure": {"cell": {"a": 8.046, "b": 8.876, "c": 9.813, "alpha": 86.13, "beta": 72.54, "gamma": 67.62}, "sites": [["Eu", "2i", 0.0689, 0.2869, 0.0979], ["H", "2i", 0.0816, 0.5178, 0.619], ["H", "2i", 0.0936, 0.3444, 0.4095], ["H", "2i", 0.0681, 0.795, 0.448], ["H", "2i", 0.1533, 0.955, 0.4098], ["H", "2i", 0.2046, 0.9333, 0.9886], ["H", "2i", 0.2107, 0.2233, 0.587], ["H", "2i", 0.224, 0.5444, 0.2838], ["H", "2i", 0.244, 0.0401, 0.8597], ["H", "2i", 0.3451, 0.2954, 0.4716], ["H", "2i", 0.3379, 0.8314, 0.1645], ["H", "2i", 0.3564, 0.8523, 0.6766], ["H", "2i", 0.3836, 0.6708, 0.709], ["H", "2i", 0.413, 0.5271, 0.1318], ["H", "2i", 0.4089, 0.2239, 0.2237], ["H", "2i", 0.4329, 0.6107, 0.4052], ["H", "2i", 0.4824, 0.1002, 0.0984], ["H", "2i", 0.4647, 0.7981, 0.3711], ["C", "2i", 0.039, 0.0302, 0.7], ["C", "2i", 0.1171, 0.8679, 0.363], ["C", "2i", 0.1509, 0.6539, 0.1011], ["C", "2i", 0.2757, 0.6134, 0.1961], ["C", "2i", 0.298, 0.7581, 0.2529], ["C", "2i", 0.3547, 0.3865, 0.7912], ["C", "2i", 0.4579, 0.6946, 0.3219], ["O", "2i", 0.0119, 0.3726, 0.3469], ["O", "2i", 0.0185, 0.9117, 0.77], ["O", "2i", 0.0738, 0.5568, 0.0896], ["O", "2i", 0.1248, 0.7798, 0.0298], ["O", "2i", 0.1853, 0.0626, 0.6791], ["O", "2i", 0.2153, 0.3206, 0.5324], ["O", "2i", 0.2576, 0.0176, 0.9556], ["O", "2i", 0.263, 0.5381, 0.7878], ["O", "2i", 0.306, 0.2949, 0.8841], ["O", "2i", 0.3647, 0.1774, 0.1604], ["O", "2i", 0.4528, 0.7433, 0.6746]], "relaxed_in": "r²SCAN+rVV10", "starting_structure": "a measured one from the Crystallography Open Database"}, "ground_state": {"method": "r²SCAN+rVV10", "program": "dft", "energy_above_hull_meV_per_atom": 60, "magnetic_order": "ferromagnetic", "kind_of_order_is_decided_in_this_method": false}, "notes_on_the_results": {"notes": ["Of the sites that DFT relaxed, the cheapest is C4. In the unrelaxed cell, electrons or holes crowd the bands, for which our own rough estimate has taken 0.30 eV off. Without such corrections, relaxing gains 7.82 eV.", "Relaxing moves the nearest atoms: 2 H by between 0.40 Å inwards and 0.30 Å outwards. That counts only the distance from the site, and the whole move is up to 1.06 Å. The distances that shorten by 0.4 Å or more, to under 3.6 Å, are 2 C–H from 2.13 to 1.10 Å, 1 C–O from 3.06 to 2.66 Å, 2 C–H from 2.78 to 2.14 Å, 1 H–O from 2.79 to 2.03 Å, 1 H–O from 2.92 to 2.04 Å, 1 C–C from 3.55 to 3.11 Å and 13 more, which may include new bonds.", "The crystal's gap in r²SCAN+rVV10 is 0.68 eV, and the vacancy leaves no level deep in it, and no free electrons or holes. Its filled levels lie in the valence band or near it, so any electrons that it frees lie that low, which doesn't rule out a deep donor.", "A learned potential (PET-OMat) gave DFT its first guess. It also pushed the atoms around this vacancy to look for other minima, and the lowest that it reached in that way led DFT to a higher form. From the undistorted crystal, DFT reached the same energy. Also relaxed: C4 from a pushed guess, 0.49 eV higher (its largest move is H's 2.63 Å and its shortest new contact is H–H at 0.74 Å). Further sites were relaxed only with that potential, which puts C7, C2, C1 and 3 more higher, though it can misrank them.", "The crystal lies above a mixture that has elemental C, so C's chemical potential in it may be above the element's, which would raise the energy by as much.", "The remaining notes are on the crystal's structure and ground state.", "Its Eu has a moment of about 6 μB, which marks it as trivalent, or nearly so. The real trivalent ion has no moment in its ground state, since its orbital moment, which is left out here, cancels its spin. r²SCAN+rVV10 also puts its one empty majority-spin 4f level at or just above the Fermi level, which closes any real gap or makes it far too narrow.", "The magnetic order is undecided, since the lowest states are too close to rank with confidence."]}, "run_times": {"this_property": ["Choice of a supercell: 1 s on 16 vCPUs (Intel Xeon).", "The learned potential PET-OMat, relaxations of a supercell with a vacancy (143 atoms, 7 defect positions): 8.0 min on 16 vCPUs (Intel Xeon).", "r²SCAN+rVV10 relaxation in a fixed cell, 4 runs (12 k-points, spin-polarised): from 2.2 min (143 atoms, 7 steps) to 5.7 min (143 atoms, 13 steps) on 16 vCPUs (AMD EPYC), summing to 13 min.", "r²SCAN+rVV10 single point, 4 runs (spin-polarised): from 28 s (72 atoms, 24 k-points) to 2.9 min (143 atoms, 36 k-points) on 16 vCPUs (AMD EPYC), summing to 5.7 min.", "Together these used 7.2 vCPU-hours.", "Its runs, timed or not, include those on the perfect crystal, but not any shared ones behind its element's energy."]}}